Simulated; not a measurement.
{"formula": "RbNp3O9", "space_group": "P1", "property": "magnetic ordering temperature, exchange couplings and magnons", "method": {"name": "r²SCAN+U (U = 1 eV on Np) fit to collinear orders' energies, with a classical Monte Carlo", "program": "The DFT code and UppASD 6.0.2", "known_error": "Our tests had too few crystals with such spins to give its error."}, "notes": ["The couplings are from the energies of collinear orders, with the relaxed crystal held. 24 runs were made, in cells of up to 52 atoms. The k-meshes have 12 to 27 points.", "The Curie–Weiss temperature is much rougher than an ordering temperature, and can have the wrong sign where couplings compete.", "With a U the couplings and magnons may still be too strong. Classical spins order too low, which can hide that in the temperature.", "An element's sites are numbered as they come in the structure.", "The remaining notes are on the crystal's structure and ground state.", "The ground state's moments on neptunium are the spins alone, without the orbital moments that spin–orbit coupling brings. The real moments on neptunium, and their order, may be quite different, or they may vanish.", "With spin–orbit coupling a gap in r²SCAN+U is usually too narrow, so it needn't be nearer the real one than the gap without.", "r²SCAN+U can choose the wrong magnetic order, or give one to a crystal that really has none.", "With a U, an order of the f orbitals can distort a crystal far more than it really does."], "values": {"neel_temperature_K": null}, "structure": {"cell": {"a": 4.149, "b": 7.964, "c": 8.029, "alpha": 60.8, "beta": 89.77, "gamma": 89.63}, "sites": [["Rb", "1a", 0, 0, 0], ["Np", "1a", 0.5032, 0.4858, 0.0764], ["Np", "1a", 0.5029, 0.4866, 0.576], ["Np", "1a", 0.5035, 0.9864, 0.577], ["O", "1a", 0.0032, 0.4815, 0.582], ["O", "1a", 0.0032, 0.489, 0.0749], ["O", "1a", 0.0033, 0.9875, 0.5837], ["O", "1a", 0.4982, 0.1952, 0.6727], ["O", "1a", 0.5013, 0.5809, 0.253], ["O", "1a", 0.5033, 0.1834, 0.3079], ["O", "1a", 0.5034, 0.7936, 0.8508], ["O", "1a", 0.5049, 0.3903, 0.8996], ["O", "1a", 0.5094, 0.7722, 0.4921]], "relaxed_in": "r²SCAN+U (U = 1 eV on Np)", "starting_structure": "a calculated one from the Alexandria database"}, "ground_state": {"method": "r²SCAN+U", "program": "dft", "energy_above_hull_meV_per_atom": 35, "magnetic_order": "antiferromagnetic"}, "notes_on_the_results": {"notes": ["Because of the f moments of Np, none of the figures below is given as a value.", "They are fitted to E = −Σ J e·e over pairs of unit vectors, so a positive J favours parallel spins. There are 16 couplings, out to 5.8 Å, which take in those of longer bonds. Of the couplings, 4 are too small to tell from none, and taken as none. The fit has no separate term for 3 bonds within that reach, the shortest at 5.79 Å, so their couplings are either missing or taken in by others. The fit misses the energies by 0.08 meV per spin, where those energies span 22 meV per spin. The spins are Np3 1.0, Np1 1.0 and Np2 2.0 μB, by the orders' net moments. Spin–orbit coupling is left out, and the functional describes the f moments of Np badly, so what follows may be far from the truth.", "The chief couplings in meV, each with the first atom's number of such neighbours and how their spins lie: Np3–Np2 −4.52 (1 at 3.98 Å, opposed), −2.92 (1 at 3.98 Å, opposed), −0.67 (1 at 5.73 Å, parallel), +0.98 (1 at 5.77 Å, parallel), +0.30 (1 at 5.77 Å, parallel); Np1–Np2 +1.22 (1 at 4.01 Å, parallel), +1.19 (1 at 4.01 Å, parallel); Np3–Np1 −3.39 (1 at 4.05 Å, opposed), −2.67 (1 at 4.05 Å, opposed); Np3–Np3 −6.01 (2 at 4.15 Å, opposed); Np1–Np1 −6.64 (2 at 4.15 Å, opposed); Np2–Np2 −6.35 (2 at 4.15 Å, opposed).", "All of one atom's couplings add up to: Np3 +26.1, Np1 +21.7, Np2 +23.2 meV. In such a sum each counts as positive where it favours this order. In the model, parallel spins lie 22 meV per spin above this order, with the structure held.", "In the model this order is stable against every small turn, so no spiral, canting or other order lies lower.", "In a classical Monte Carlo (UppASD) it orders at 60 K, against 92 K in mean field. The Curie–Weiss temperature is −68 K for these classical spins.", "Magnons, by UppASD's linear spin-wave theory without anisotropy: their band is 52 meV wide, and long waves travel at 14 km/s in the fastest direction and 7.4 in the slowest.", "With the same couplings, quantum spins that all had one S would have mean-field and Curie–Weiss temperatures (S + 1)/S times as large as these classical ones. But the model's moments differ in size, and if the real spins do too, no such factor holds.", "The remaining notes are on the crystal's structure and ground state.", "The crystal's structure is within 0.1 Å of space group Pm.", "The crystal's relaxation began in space group P6/mmm with 13 atoms in the primitive cell, and didn't keep that symmetry."]}, "run_times": {"this_property": ["r²SCAN+U single point, 24 runs (spin-polarised): from 35 s (26 atoms, 3×3×3 k-mesh) to 6.5 min (52 atoms, 12 k-points) on 16 vCPUs, summing to 79 min.", "UppASD, classical Heisenberg Monte Carlo temperature scan with the model's ground state and spin waves (6 spins and 24 couplings per cell, supercells of some thousands of spins): 21 s on 16 vCPUs (AMD EPYC).", "Together these used 21 vCPU-hours."]}}